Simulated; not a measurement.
{"formula": "Ca2Bi2O2Se3", "space_group": "C2/m", "property": "Seebeck coefficient against doping and temperature", "of": {"carriers": "holes"}, "method": {"name": "Boltzmann equation at a constant relaxation time, on r²SCAN's bands with spin–orbit coupling", "program": "The DFT code and BoltzTraP2 26.3.1", "known_error": "In our tests on 18 doped crystals with gaps under 1 eV in r²SCAN, it missed 76 measured coefficients by 24 μV/K in the median, and nine in ten by under 100."}, "notes": ["BoltzTraP2 interpolated the bands from 546 k-points that symmetry leaves distinct, and misses further points near the edges by about 1 meV.", "Each mass is that of one parabolic band with as many holes and the same conductivity or Seebeck coefficient. Those are of the holes alone, and count the undoped crystal's own among them.", "The values without an axis are for grains of all orientations side by side. In so low a symmetry the axes are the conductivity's principal ones, which are found anew at each doping and temperature.", "While one sign of carrier conducts, the coefficient depends on how the relaxation time changes with energy, and not on its length. The second set of values has scattering in proportion to the density of states, which in doped crystals missed measurements by more, nearly always falling short, and sometimes had the wrong sign.", "Doping only moves the Fermi level in the static crystal's bands, which is crude at 10²¹ per cm³. Phonon drag and polarons are left out, and whether the crystal can be so doped or so heated isn't calculated.", "The remaining notes are on the crystal's structure and ground state.", "Without spin–orbit coupling, the gap in r²SCAN of a compound of Pb, Bi or Po can be far wider than the real one, as it is in PbTe and Bi₂Te₃.", "With spin–orbit coupling a gap in r²SCAN is usually too narrow, so it needn't be nearer the real one than the gap without."], "caution": "Some of these results are doubtful; see the notes after them.", "values": {"net_doping_per_cm3": [1e+18, 1e+19, 1e+20, 1e+21], "seebeck_coefficient_microvolt_per_K": {"300 K": [379, 193, 81, 30], "600 K": [496, 305, 153, 56], "900 K": [365, 379, 209, 79]}, "seebeck_coefficient_with_scattering_by_density_of_states_microvolt_per_K": {"300 K": [322, 141, 17, 6], "600 K": [413, 220, 63, 16], "900 K": [418, 279, 108, 28]}, "seebeck_coefficient_by_axis_microvolt_per_K": {"best conducting": {"300 K": [376, 190, 76, 28], "600 K": [490, 298, 147, 55], "900 K": [412, 372, 202, 77]}, "second": {"300 K": [387, 201, 88, 31], "600 K": [509, 318, 163, 58], "900 K": [267, 389, 219, 82]}, "third": {"300 K": [378, 191, 83, 32], "600 K": [498, 307, 158, 58], "900 K": [489, 386, 214, 79]}}, "conductivity_over_relaxation_time_1e18_per_ohm_m_s": {"300 K": [0.088, 0.86, 7.6, 56], "600 K": [0.08, 0.79, 7.3, 55], "900 K": [0.12, 0.73, 6.9, 52]}, "conductivity_over_relaxation_time_by_axis_1e18_per_ohm_m_s": {"best conducting": {"300 K": [0.17, 1.6, 13, 89], "600 K": [0.15, 1.4, 13, 86], "900 K": [0.2, 1.3, 12, 83]}, "second": {"300 K": [0.076, 0.76, 7.6, 64], "600 K": [0.076, 0.76, 7.5, 62], "900 K": [0.13, 0.74, 7.2, 59]}, "third": {"300 K": [0.023, 0.22, 1.9, 16], "600 K": [0.021, 0.2, 1.9, 15], "900 K": [0.028, 0.19, 1.8, 14]}}, "undoped_seebeck_coefficient_microvolt_per_K": {"600 K": 144, "900 K": 139}, "undoped_seebeck_coefficient_with_scattering_by_density_of_states_microvolt_per_K": {"600 K": 593, "900 K": 413}, "undoped_seebeck_coefficient_by_axis_microvolt_per_K": {"best conducting": {"600 K": 313, "900 K": 245}, "second": {"600 K": -128, "900 K": -35}, "third": {"600 K": 550, "900 K": 424}}, "undoped_conductivity_over_relaxation_time_1e18_per_ohm_m_s": {"600 K": 0.0034, "900 K": 0.088}, "undoped_conductivity_over_relaxation_time_by_axis_1e18_per_ohm_m_s": {"best conducting": {"600 K": 0.0053, "900 K": 0.13}, "second": {"600 K": 0.0042, "900 K": 0.11}, "third": {"600 K": 0.00064, "900 K": 0.017}}, "undoped_carriers_of_each_sign_per_cm3": {"600 K": 2.6e+16, "900 K": 7.9e+17}, "fermi_level_below_the_valence_band_top_eV": {"300 K": [-0.05, 0.02, 0.16, 0.44], "600 K": [-0.16, -0.03, 0.13, 0.43], "900 K": [-0.27, -0.12, 0.09, 0.42]}, "conductivity_mass_in_electron_masses": {"300 K": [0.32, 0.33, 0.37, 0.5], "600 K": [0.35, 0.35, 0.38, 0.52], "900 K": [0.39, 0.39, 0.41, 0.54]}, "seebeck_mass_in_electron_masses": {"300 K": [0.41, 0.42, 0.6, 0.99], "600 K": [0.51, 0.53, 0.68, 0.96], "900 K": [0.65, 0.66, 0.75, 0.92]}, "highest_power_factor_over_relaxation_time_1e10_W_per_m_K2_s": {"300 K": 6.8, "600 K": 22, "900 K": 40}, "doping_at_that_power_factor_per_cm3": {"300 K": 3e+20, "600 K": 4e+20, "900 K": 4e+20}, "seebeck_coefficient_at_that_power_factor_microvolt_per_K": {"300 K": 59, "600 K": 97, "900 K": 125}, "with_a_coefficient_of_at_least_100_microvolt_per_K": {"highest_power_factor_over_relaxation_time_1e10_W_per_m_K2_s": {"300 K": 3.8, "600 K": 22}, "doping_at_that_power_factor_per_cm3": {"300 K": 5e+19, "600 K": 3e+20}, "seebeck_coefficient_at_that_power_factor_microvolt_per_K": {"300 K": 101, "600 K": 100}}, "gap_of_these_bands_eV": 0.79}, "structure": {"cell": {"a": 13.262, "b": 4.004, "c": 9.269, "beta": 122.46}, "sites": [["Ca", "4i", 0.1184, 0, 0.4036], ["Bi", "4i", 0.3062, 0, 0.8638], ["O", "4i", 0.3125, 0, 0.641], ["Se", "2a", 0, 0, 0], ["Se", "4i", 0.3776, 0, 0.2923]], "relaxed_in": "r²SCAN", "starting_structure": "a calculated one, made by putting other elements into a structure from the Materials Project or the Crystallography Open Database and relaxing it with the learned potential PET-OMat"}, "ground_state": {"method": "r²SCAN", "program": "dft", "energy_above_hull_meV_per_atom": 17, "magnetic_order": "none"}, "notes_on_the_results": {"notes": ["The undoped crystal's own electrons and holes change the coefficient by 10 μV/K or more up to 10¹⁸ per cm³ at 900 K, and the second set's often at heavier doping and lower temperature too. Those values hang on the gap, and on giving electrons and holes the same relaxation time. r²SCAN usually makes a gap too narrow. HSE06 gives these bands a gap of 0.97 eV.", "The bands have a gap of 0.79 eV, against a gap of 1.06 eV without spin–orbit coupling.", "Within 0.3 eV of their top, the valence bands have maxima at the zone-boundary point k = (1, 0, 0) (one valley) and at a point near k = (0, 0.23, 0.5) (2 valleys, 0.17 eV lower). Here k is in the reciprocal axes of the conventional cell. Valleys with a barrier of under 15 meV between them count as one.", "The undoped values hang on the gap, and the coefficient above all on the assumption that electrons and holes have the same relaxation time. At 600 K they hold only for a perfect crystal, since a real one's defects can outnumber so few carriers. At 300 K the gap is too wide for the sums to give them.", "The highest power factor is sought among the dopings of 10¹⁷ to 10²¹ per cm³ that give the coefficient the carriers' own sign, and leave the Fermi level within 0.5 eV of the gap. At 300 and 600 K its coefficient is under 100 μV/K in size, so the carriers' own conduction of heat would leave a poor thermoelectric."]}, "run_times": {"this_property": ["r²SCAN+SOC single point with band energies, 3 runs (9 atoms, 48 k-points): from 16 s (bands at 58 k-points) to 54 s (bands at 257 k-points) on 16 vCPUs (AMD EPYC), summing to 2.0 min.", "BoltzTraP2, band interpolation and Boltzmann transport (9 atoms, 4 bands, 546 irreducible k-points): 5 s on 4 vCPUs (AMD EPYC).", "BoltzTraP2, band interpolation and search for valleys (9 atoms, 4 bands, 546 irreducible k-points): 5 s on 4 vCPUs (AMD EPYC).", "Together these used 32 vCPU-minutes."]}}